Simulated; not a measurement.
{"formula": "MnFe2CuN", "space_group": "P4/mmm", "property": "magnetic ground state among collinear orders", "method": {"name": "r²SCAN", "program": "dft", "known_error": "On metals of V to Ni other than oxides and halides in our tests, it told rightly whether a magnet has a net moment or is an antiferromagnet in 82 of 96, made strong magnets' net moments 14% too large on average, and gave moments to 13 of 22 that have no magnetic order. Its competing phases and elements may have used any of our builds. Put on one zero, their energies agreed within 0.13 meV per atom in nine of ten, but about one magnetic run in fifty ended in another state."}, "notes": ["The moments are spins alone, and a site's is that within a sphere whose radius is about 0.4 of its atom's shortest bond.", "Moments that are too large can reverse the polarisation's sign, as they do in iron.", "In our tests r²SCAN made most magnetic metals' net moments too large, a few by over half. A weak moment can be several times too large, and even a large one may not be real.", "r²SCAN puts the magnetic metals Cr, Fe and Co too low in energy beside many of their compounds, so this crystal's energy above the hull may be too high."], "caution": "Some of these results are doubtful; see the notes after them.", "values": {"magnetic_order": "ferromagnetic", "kind_of_order_is_decided_in_this_method": true, "net_moment_μB_per_formula_unit": 8.84, "magnetisation_T": 1.83, "site_moments_μB": {"Mn": 3.14, "Fe": 2.5, "Cu": 0.08}, "spin_polarisation_at_fermi_level_percent": -41, "list_of_orders": [{"order": "parallel spins", "energy_meV_per_magnetic_atom": 0}, {"order": "spins opposed in 1/4 of the Fe–Fe pairs at 2.66 Å, 1/4 of the Fe–Mn pairs at 2.74 Å, half of the bridged Fe–Fe pairs at 3.77 Å and half of the Mn–Mn pairs at 3.97 Å", "energy_meV_per_magnetic_atom": 52}, {"order": "spins opposed in half of the Fe–Fe pairs at 2.66 Å, half of the Fe–Mn pairs at 2.74 Å, all of the bridged Fe–Fe pairs at 3.77 Å and all of the Mn–Mn pairs at 3.97 Å", "energy_meV_per_magnetic_atom": 68}, {"order": "Fe opposed to Mn (spins opposed in none of the Fe–Fe pairs at 2.66 Å, all of the Fe–Mn pairs at 2.74 Å, none of the bridged Fe–Fe pairs at 3.77 Å and none of the Mn–Mn pairs at 3.97 Å)", "energy_meV_per_magnetic_atom": 88}]}, "structure": {"cell": {"a": 3.766, "c": 3.971}, "sites": [["Mn", "1a", 0, 0, 0], ["Fe", "2e", 0, 0.5, 0.5], ["Cu", "1c", 0.5, 0.5, 0], ["N", "1b", 0, 0, 0.5]], "relaxed_in": "r²SCAN", "starting_structure": "a calculated one from the Alexandria database"}, "ground_state": {"method": "r²SCAN", "program": "dft", "energy_above_hull_meV_per_atom": 124}, "notes_on_the_results": {"notes": ["By their coarse meshes of k-points, the list's energies can be several meV off.", "The polarisation is averaged over about 0.1 eV, and is negative since it favours the minority spin.", "The pairs that N bridges at over 140° are Fe–N–Fe at 3.77 Å (180°); and Mn–N–Mn at 3.97 Å (180°).", "This is the lowest state found from ten collinear starts. The list's distances and energies, per Mn or Fe atom, are from rougher runs with fewer k-points, on the structure relaxed from parallel spins. With the two compared states relaxed and with the full k-points, the best other state of short period (spins opposed in half of the Fe–Fe pairs at 2.66 Å, half of Fe–Mn at 2.74 Å, all of bridged Fe–Fe at 3.77 Å and all of Mn–Mn at 3.97 Å) lies 47 meV per Mn or Fe atom higher. An order that turns over less often, as with two layers up and two down, or unevenly, as with one spin in four, lies closer to parallel spins, at +34 meV per Mn or Fe atom with the full k-points, but isn't counted as the best other state. The list leaves out further states, from +85 up.", "The best other state, which lay at +68 meV per Mn or Fe atom in the rougher runs, has relaxed into a structure that differs from the ground state's by a strain of up to 4.0%. A start with parallel spins that is relaxed from there reaches no clearly lower form."]}}